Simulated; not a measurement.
{"formula": "Mn3Al2B2", "space_group": "Cmmm", "property": "surface energy and work function", "of": {"face": "(0 0 1)", "terminations": ["3 Mn, with Al2B2 at 1.53 Å beneath it as cut", "Al2B2, with 3 Mn at 1.53 Å beneath it as cut"]}, "method": {"name": "r²SCAN on a slab", "program": "dft", "known_error": "In our r²SCAN tests on four faces of Fe and Ni, work functions were 0.25 to 1.0 eV too low, and Fe's mean surface energy matched measurement; other magnets' are untested."}, "notes": ["The slab was started in the crystal's magnetic order, and no other was tried at the face.", "The surface stress is rough: in our test on one face of a metal, it went from 0.8 to 1.9 N/m with the mesh and the thickness.", "The moments are sizes, for each element's outermost atoms, however deep those lie. Each is within a sphere whose radius is about 0.4 of its atom's shortest bond, so a change in that bond at the face changes the value by that alone.", "The cut breaks 31.9 Mn–Al (2.59 to 2.65 Å), 24.0 Mn–B (2.24 Å) and 12.0 Mn–Mn (3.05 Å) bonds per nm², for the two new faces together.", "The slab's two sides differ, so its energy and stress are their means, and any pair of numbers is in the order of the terminations.", "The slab is bare and stoichiometric. A learned potential (PET-OMat) chose its cut and starting positions, from which r²SCAN relaxed it, with its middle held. A reconstruction may have been missed, and no other thickness was tried.", "The remaining notes are on the crystal's structure and ground state.", "r²SCAN can give a metal moments that are too large, or that the real one lacks, and can choose the wrong order."], "values": {"mean_surface_energy_J_per_m2": 2.22, "work_function_eV": [3.83, 4.69], "mean_tensile_surface_stress_averaged_over_directions_N_per_m": 1.2, "outer_atoms_move_out_from_slab_middle_A": [{"Mn": {"least": -0.01, "greatest": 0.17}}, {"Al": 0.05, "B": -0.06}], "moment_within_spheres_of_topmost_atoms_μB": [{"Mn": {"least": 3.48, "greatest": 3.92}}, {"Mn": {"least": 2.73, "greatest": 3.24}}], "their_moment_within_spheres_in_the_crystal_μB": [{"Mn": 2.82}, {"Mn": 2.82}]}, "structure": {"cell": {"a": 2.958, "b": 16.935, "c": 3.052}, "sites": [["Mn", "2a", 0, 0, 0], ["Mn", "4i", 0, 0.1805, 0], ["Al", "4j", 0, 0.413, 0.5], ["B", "4j", 0, 0.2774, 0.5]], "relaxed_in": "r²SCAN", "starting_structure": "a calculated one from the Alexandria database", "slab": {"atoms": 28, "thickness_A": 12.2, "surface_cell": {"a": 2.96, "b": 8.6, "gamma": 80.1}}}, "ground_state": {"method": "r²SCAN", "program": "dft", "energy_above_hull_meV_per_atom": 33, "magnetic_order": "antiferromagnetic"}, "notes_on_the_results": {"notes": ["Another cut of this face gives 2.08 J/m²."]}, "run_times": {"this_property": ["The learned potential PET-OMat, first guess at the structure, which DFT may not use (14 atoms): 8 s on 4 vCPUs (AMD EPYC).", "The learned potential PET-OMat, screening and relaxations of candidate slabs, 4 runs: from 67 s (at most 96 atoms, 1 face) to 2.5 min (at most 96 atoms, 11 faces) on 16 vCPUs, summing to 7.2 min.", "r²SCAN relaxation in a fixed cell, 6 runs (spin-polarised, cell with vacuum): from 43 s (28 atoms, 78 k-points, 4 steps) to 2.5 min (84 atoms, 26 k-points, 6 steps) on 16 vCPUs (AMD EPYC), summing to 9.8 min.", "r²SCAN single point, 11 runs (spin-polarised): from 33 s (14 atoms, 1,368 k-points) to 2.6 min (84 atoms, 57 k-points, cell with vacuum) on 16 vCPUs (AMD EPYC), summing to 17 min.", "Together these used 9.0 vCPU-hours.", "These runs were for 6 cuts of its faces together."]}}